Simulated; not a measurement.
{"formula": "C13H7CdNO5", "space_group": "P-1", "property": "electric field gradients and quadrupole couplings", "method": {"name": "r²SCAN+rVV10", "program": "dft", "known_error": "In our tests on 74 crystals, 83 quadrupole couplings of various elements lay typically 10% from the measured ones, and within 25% four times in five, though small ones can be far off."}, "notes": ["The gradients are for atoms at rest. Vzz is the tensor's principal value of largest size. A coupling is the size of eQVzz/h, for the isotope's tabulated quadrupole moment Q (Stone, IAEA, INDC(NDS)-0833, 2021). A site's number counts its element's sites in the structure's order.", "Our tests had no ²H, and no ¹⁴N in a molecule. Where water or a CH₃, NH₃ or NH₄ group turns, a measured coupling is an average, and can be far smaller.", "The remaining notes are on the crystal's structure and ground state.", "The gap in r²SCAN+rVV10 is typically 20 to 30% too narrow, by our tests."], "caution": "Some of these results are doubtful; see the notes after them.", "values": {"sites": {"N": {"Vzz_1e21_V_per_m2": -4.73, "asymmetry": 0.21, "Vzz_axis": "at 88° to its shortest bond (to C)", "isotope": "14N", "quadrupole_coupling_size_MHz": 2.34, "highest_NQR_line_MHz": 1.88}, "H1": {"Vzz_1e21_V_per_m2": 2.81, "asymmetry": 0.06, "isotope": "2H", "quadrupole_coupling_size_MHz": 0.194, "highest_NQR_line_MHz": 0.149}, "H2": {"Vzz_1e21_V_per_m2": 2.87, "asymmetry": 0.05, "isotope": "2H", "quadrupole_coupling_size_MHz": 0.198, "highest_NQR_line_MHz": 0.151}, "H3": {"Vzz_1e21_V_per_m2": 2.69, "asymmetry": 0.09, "isotope": "2H", "quadrupole_coupling_size_MHz": 0.186, "highest_NQR_line_MHz": 0.144}, "H4": {"Vzz_1e21_V_per_m2": 2.82, "asymmetry": 0.08, "isotope": "2H", "quadrupole_coupling_size_MHz": 0.195, "highest_NQR_line_MHz": 0.15}, "H5": {"Vzz_1e21_V_per_m2": 2.86, "asymmetry": 0.08, "isotope": "2H", "quadrupole_coupling_size_MHz": 0.198, "highest_NQR_line_MHz": 0.153}, "H6": {"Vzz_1e21_V_per_m2": 2.7, "asymmetry": 0.07, "isotope": "2H", "quadrupole_coupling_size_MHz": 0.187, "highest_NQR_line_MHz": 0.143}, "H7": {"Vzz_1e21_V_per_m2": 2.9, "asymmetry": 0.08, "isotope": "2H", "quadrupole_coupling_size_MHz": 0.201, "highest_NQR_line_MHz": 0.154}, "Cd": {"Vzz_1e21_V_per_m2": -4.75, "asymmetry": 0.67}, "C1": {"Vzz_1e21_V_per_m2": 2.26, "asymmetry": 0.21}, "C2": {"Vzz_1e21_V_per_m2": 3.67, "asymmetry": 0.3}, "C3": {"Vzz_1e21_V_per_m2": 2.8, "asymmetry": 0.16}, "C4": {"Vzz_1e21_V_per_m2": -3.24, "asymmetry": 0.35}, "C5": {"Vzz_1e21_V_per_m2": -3.0, "asymmetry": 0.47}, "C6": {"Vzz_1e21_V_per_m2": 2.16, "asymmetry": 0.33}, "C7": {"Vzz_1e21_V_per_m2": -3.72, "asymmetry": 0.4}, "C8": {"Vzz_1e21_V_per_m2": 3.76, "asymmetry": 0.7}, "C9": {"Vzz_1e21_V_per_m2": 2.52, "asymmetry": 0.22}, "C10": {"Vzz_1e21_V_per_m2": 2.78, "asymmetry": 0.24}, "C11": {"Vzz_1e21_V_per_m2": 2.7, "asymmetry": 0.3}, "C12": {"Vzz_1e21_V_per_m2": 2.7, "asymmetry": 0.07}, "C13": {"Vzz_1e21_V_per_m2": 3.92, "asymmetry": 0.28}, "O1": {"Vzz_1e21_V_per_m2": -13.8, "asymmetry": 0.55, "isotope": "17O", "quadrupole_coupling_size_MHz": 8.54, "highest_NQR_line_MHz": 2.43}, "O2": {"Vzz_1e21_V_per_m2": -11.3, "asymmetry": 0.69, "isotope": "17O", "quadrupole_coupling_size_MHz": 7.0, "highest_NQR_line_MHz": 1.95}, "O3": {"Vzz_1e21_V_per_m2": -13.4, "asymmetry": 0.84, "isotope": "17O", "quadrupole_coupling_size_MHz": 8.28, "highest_NQR_line_MHz": 2.25}, "O4": {"Vzz_1e21_V_per_m2": -10.5, "asymmetry": 0.64, "isotope": "17O", "quadrupole_coupling_size_MHz": 6.52, "highest_NQR_line_MHz": 1.83}, "O5": {"Vzz_1e21_V_per_m2": -11.5, "asymmetry": 0.67, "isotope": "17O", "quadrupole_coupling_size_MHz": 7.14, "highest_NQR_line_MHz": 1.99}}}, "structure": {"cell": {"a": 7.448, "b": 8.368, "c": 8.94, "alpha": 83.48, "beta": 77.83, "gamma": 82.14}, "sites": [["N", "2i", 0.0247, 0.2159, 0.0774], ["H", "2i", 0.0669, 0.4349, 0.7364], ["H", "2i", 0.1073, 0.0203, 0.7188], ["H", "2i", 0.2102, 0.7826, 0.7469], ["H", "2i", 0.2465, 0.2426, 0.8932], ["H", "2i", 0.3915, 0.1938, 0.0765], ["H", "2i", 0.4095, 0.6007, 0.8966], ["H", "2i", 0.4381, 0.0068, 0.7678], ["Cd", "2i", 0.313, 0.4273, 0.4152], ["C", "2i", 0.0003, 0.6159, 0.1525], ["C", "2i", 0.0303, 0.7494, 0.4619], ["C", "2i", 0.0393, 0.9862, 0.2683], ["C", "2i", 0.1012, 0.2795, 0.9344], ["C", "2i", 0.1297, 0.1005, 0.1661], ["C", "2i", 0.1357, 0.8728, 0.3575], ["C", "2i", 0.1577, 0.7387, 0.8642], ["C", "2i", 0.1925, 0.5709, 0.0978], ["C", "2i", 0.2663, 0.6375, 0.9472], ["C", "2i", 0.3195, 0.1021, 0.1516], ["C", "2i", 0.3259, 0.8732, 0.3433], ["C", "2i", 0.4156, 0.9884, 0.2399], ["C", "2i", 0.4392, 0.7549, 0.4352], ["O", "2i", 0.1192, 0.6314, 0.5266], ["O", "2i", 0.1428, 0.2289, 0.5219], ["O", "2i", 0.2947, 0.4726, 0.173], ["O", "2i", 0.4501, 0.7842, 0.5668], ["O", "2i", 0.4709, 0.3683, 0.6297]], "relaxed_in": "r²SCAN+rVV10", "starting_structure": "a measured one from the Crystallography Open Database"}, "ground_state": {"method": "r²SCAN+rVV10", "program": "dft", "energy_above_hull_meV_per_atom": 214, "magnetic_order": "none"}, "notes_on_the_results": {"notes": ["By Löwdin's projections, N's p orbital along the axis of Vzz holds 1.45 electrons, and the two across it 1.20 each on average. These counts move charge from anions to cations, so they compare only between sites with like neighbours, and to about 0.03 electron. In our tests such counts followed large changes of a gradient, but not always those of about 10%.", "Where the asymmetry is near 1, Vzz's sign and axis say little.", "The remaining notes are on the crystal's structure and ground state.", "Its volume ends 6% smaller than in the measured structure from which it began. The calculation leaves out thermal and zero-point expansion."]}, "run_times": {"this_property": ["r²SCAN+rVV10 single point with electric field gradients (54 atoms, 80 k-points): 24 s on 16 vCPUs (AMD EPYC).", "r²SCAN+rVV10 single point (54 atoms, 80 k-points): 46 s on 16 vCPUs (AMD EPYC).", "Together these used 19 vCPU-minutes."]}}